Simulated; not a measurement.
{"formula": "InVF4", "space_group": "C2/c", "property": "surface energy and band edges", "of": {"face": "(1 1 1)", "termination": "In (out of In2V2), with F at 1.54 Å, F at 2.23 Å, F at 2.84 Å, F at 3.13 Å, InV2 (out of In2V2) at 3.36 Å and F at 3.64 Å beneath it as cut"}, "method": {"name": "r²SCAN+U (U = 1 eV on V) on a slab", "program": "dft"}, "notes": ["The cut isn't flat, but goes round some atoms.", "The cut breaks 11.3 In–F (2.47 to 2.72 Å) and 3.8 V–F (2.01 Å) bonds per nm², for the two new faces together.", "In the slab, the orbitals that have a U started from the crystal's own filling. The free atoms were slightly shaken. The outer ions' other fillings weren't searched, and one may lie lower.", "The slab is bare and stoichiometric. A learned potential (PET-OMat) chose its cut and starting positions, from which r²SCAN+U relaxed it.", "The remaining notes are on the crystal's structure and ground state.", "In our tests on five chlorides and bromides, the gap in r²SCAN with a U was up to 1.5 eV too narrow. We have tested no fluoride, whose gap may be several eV too narrow.", "r²SCAN+U can choose the wrong magnetic order, or give one to a crystal that really has none."], "caution": "Some of these results are doubtful; see the notes after them.", "values": {"surface_energy_J_per_m2": null, "ionisation_energy_eV": null, "electron_affinity_eV": null}, "structure": {"cell": {"a": 13.287, "b": 5.118, "c": 5.466, "beta": 107.52}, "sites": [["In", "4e", 0, 0.2329, 0.25], ["V", "4c", 0.25, 0.25, 0], ["F", "8f", 0.1106, 0.3847, 0.9284], ["F", "8f", 0.2089, 0.0555, 0.6817]], "relaxed_in": "r²SCAN+U (U = 1 eV on V)", "starting_structure": "a calculated one from the Alexandria database", "slab": {"atoms": 48, "thickness_A": 13.3, "surface_cell": {"a": 7.12, "b": 7.49, "gamma": 92.3}}}, "ground_state": {"method": "r²SCAN+U", "program": "dft", "energy_above_hull_meV_per_atom": 0, "magnetic_order": "antiferromagnetic"}, "notes_on_the_results": {"notes": ["The slab, or the cell that it's set against, may not have kept the crystal's state of spins and orbitals. So its figures are unreliable, and none is given as a value."], "on_the_method": {"known_error": "None applies, since it gives no value."}}, "run_times": {"this_property": ["The learned potential PET-OMat, first guess at the structure, which DFT may not use (12 atoms): 10 s on 4 vCPUs (Intel Xeon).", "The learned potential PET-OMat, screening and relaxations of candidate slabs, 3 runs (at most 96 atoms): from 94 s (1 face) to 5.4 min (14 faces) on 16 vCPUs, summing to 8.7 min.", "r²SCAN+U relaxation in a fixed cell, 11 runs (spin-polarised): from 24 s (12 atoms, 72 k-points, 5 steps) to 11 min (48 atoms, 9 k-points, cell with vacuum, 11 steps) on 16 vCPUs (Intel Xeon), summing to 51 min.", "r²SCAN+U single point, 3 runs (12 atoms, spin-polarised): from 29 s to 36 s (both of those: 72 k-points) on 4 vCPUs (Intel Xeon), summing to 96 s.", "r²SCAN+U single point, 11 runs (spin-polarised): from 15 s (12 atoms, 176 k-points) to 3.8 min (72 atoms, 16 k-points, cell with vacuum) on 16 vCPUs (Intel Xeon), summing to 20 min.", "r²SCAN+U single point with band energies, 3 runs (spin-polarised, cell with vacuum): from 98 s (36 atoms, 16 k-points, bands at 38 k-points) to 7.1 min (72 atoms, 9 k-points, bands at 20 k-points) on 16 vCPUs, summing to 14 min.", "r²SCAN+U single point with band energies (12 atoms, 48 k-points, bands at 1 k-point, spin-polarised): 30 s on 4 vCPUs (Intel Xeon).", "HSE06 single point with band energies (12 atoms, 48 k-points, bands at 1 k-point, spin-polarised): 57 s on 16 vCPUs (Intel Xeon).", "HSE06 single point, 2 runs (9 k-points, spin-polarised, cell with vacuum): 40 min (24 atoms) and 4.2 h (48 atoms) on 16 vCPUs (Intel Xeon).", "HSE06 single point, unfinished (48 atoms, 4 k-points, spin-polarised, cell with vacuum): 6.3 h on 16 vCPUs (Intel Xeon).", "HSE06 single point, with its SCF unconverged (48 atoms, 9 k-points, spin-polarised, cell with vacuum): 17 min on 16 vCPUs (Intel Xeon).", "Together these used 208 vCPU-hours.", "These runs were for 4 cuts of its faces together."]}}